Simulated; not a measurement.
{"formula": "In", "space_group": "I4/mmm", "property": "lattice thermal conductivity", "of": {"temperature_K": 600}, "method": {"name": "the phonons' Boltzmann equation by relaxation times, with three-phonon and isotope scattering but none by electrons, and wave-like tunnelling between branches, on forces from r²SCAN", "program": "The DFT code and phono3py 4.13, with our own scripts for the force constants", "known_error": "In our tests near 300 K, some in PBEsol, crystals that were too anharmonic for this method or had imaginary modes came out at 0.3 to 4 times the measured value."}, "notes": ["As calculated, the crystal has no gap, or one of under 0.1 eV. Heat that electrons carry, which is most of a good metal's, is left out, and so is their scattering of phonons.", "Wavevectors q are in the reciprocal axes of the conventional cell."], "caution": "Some of these results are doubtful; see the notes after them.", "structure": {"cell": {"a": 3.286, "c": 4.871}, "sites": [["In", "2a", 0, 0, 0]], "relaxed_in": "r²SCAN", "starting_structure": "a measured one from the Crystallography Open Database"}, "values": {"conductivity_W_per_m_K": null}, "ground_state": {"method": "r²SCAN", "program": "dft", "energy_above_hull_meV_per_atom": 0, "magnetic_order": "none"}, "notes_on_the_results": {"notes": ["The conductivity isn't settled, since the fitted force constants give imaginary phonons, among them a long sound wave of 4i cm⁻¹ at q = (3/29, 0, 0) (in the Brillouin zone of I4/mmm), which may be the fit's error or a real instability.", "With the imaginary modes simply left out, phono3py gives 0.31 W/(m K) at 600 K, as a mean over directions, with principal values from 0.27 to 0.33. That is by relaxation times and tunnelling, and without four-phonon scattering. It may be far off, and counts as no value. In our test in DFT, five real crystals with modes of up to 110i cm⁻¹ came out at 0.3 to 1.9 times their measured conductivities.", "A separate calculation of its harmonic spectrum, by frozen waves, found no imaginary mode at its own wavevectors."]}, "run_times": {"this_property": ["Drawing of randomly displaced supercells: 1 s on 4 vCPUs (AMD EPYC).", "r²SCAN single point, 76 runs: from 12 s (16 atoms, 90 k-points) to 99 s (29 atoms, 4×4×4 k-mesh) on 16 vCPUs, summing to 53 min.", "phono3py, harmonic phonons, after a fit of force constants to given forces (1 atom, 31,958 q-points): 4 s on 16 vCPUs (AMD EPYC).", "phono3py, phonon Boltzmann transport by relaxation times with three-phonon scattering, after a fit of force constants to given forces (1 atom, 31,958 q-points): 11 min on 16 vCPUs (AMD EPYC).", "Together these used 17 vCPU-hours."]}}